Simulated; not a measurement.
{"formula": "Y3AlS6", "space_group": "Cmc2_1", "property": "elastic stiffness", "method": {"name": "r²SCAN, from the stresses under strains of about 1% with the atoms relaxed, at 0 K", "program": "dft", "known_error": "In our tests of r²SCAN on semiconductors and insulators without moments, the bulk modulus was typically 6% from the measured one (167 crystals), and the shear modulus 4%, mostly too high (57)."}, "notes": ["The constants are the independent ones, in Voigt's notation, with x along a and y in the plane of a and b.", "The first three moduli are a polycrystal's, as Hill's means of Reuss's and Voigt's bounds, and they give the sound speeds and the Debye temperature. The hydrostatic bulk modulus is a single crystal's, in the limit of zero pressure. The minimum conductivity is Cahill's estimate of what vibrations alone would carry in the same solid fully disordered, at high temperature, and isn't the crystal's.", "An elastically stable crystal can still have unstable vibrations.", "The remaining notes are on the crystal's structure and ground state.", "The gap in r²SCAN is typically 20 to 30% too narrow, by our tests."], "structure": {"cell": {"a": 10.691, "b": 13.279, "c": 6.44}, "sites": [["Y", "4a", 0, 0.0988, 0], ["Y", "8b", 0.1846, 0.3997, 0.0864], ["Al", "4a", 0, 0.2995, 0.6271], ["S", "4a", 0, 0.2837, 0.2795], ["S", "4a", 0, 0.4575, 0.7654], ["S", "8b", 0.1627, 0.0296, 0.2924], ["S", "8b", 0.1635, 0.2333, 0.7988]], "relaxed_in": "r²SCAN", "starting_structure": "a calculated one from the Alexandria database"}, "values": {"bulk_modulus_GPa": 70.0, "shear_modulus_GPa": 32.7, "young_modulus_GPa": 84.8, "poisson_ratio": 0.3, "elastically_stable": true, "elastic_constants_GPa": {"C11": 140, "C12": 37.6, "C13": 44.6, "C22": 115, "C23": 36.0, "C33": 143, "C44": 25.3, "C55": 27.1, "C66": 24.8}, "density_g_per_cm3": 3.53, "hydrostatic_bulk_modulus_GPa": 69.5, "bulk_modulus_bounds_GPa": [69.5, 70.5], "shear_modulus_bounds_GPa": [31.3, 34.1], "universal_anisotropy_index": 0.47, "bulk_over_shear_modulus": 2.14, "young_moduli_along_x_y_z_GPa": [120, 100, 123], "linear_compressibilities_along_x_y_z_per_TPa": [4.18, 6.03, 4.18], "longitudinal_sound_speed_km_per_s": 5.67, "transverse_sound_speed_km_per_s": 3.04, "mean_sound_speed_km_per_s": 3.4, "debye_temperature_K": 356, "minimum_lattice_thermal_conductivity_W_per_m_K": 0.81}, "ground_state": {"method": "r²SCAN", "program": "dft", "energy_above_hull_meV_per_atom": 0, "magnetic_order": "none"}, "run_times": {"this_property": ["r²SCAN relaxation in a fixed cell for the elastic constants, 7 runs (20 atoms, 48 k-points): from 16 s (3 steps) to 33 s (5 steps) on 16 vCPUs (AMD EPYC), summing to 3.2 min."]}}